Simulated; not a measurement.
{"formula": "RbV5S8", "space_group": "Cm", "property": "band gap", "method": {"name": "HSE06, without phonons or spin–orbit coupling", "program": "dft", "known_error": "In our tests on 44 magnetic insulators of 3d metals, HSE06 missed the measured gap, mostly an edge of absorption, by 0.7 eV on average, and was usually too wide."}, "notes": ["The least direct gap is taken within one spin.", "HSE06 can open a false gap in a magnetic chalcogenide, pnictide or intermetallic compound of V, Cr, Fe, Co or Ni that is really a metal, or make a real gap far too wide: in one of our tests three times the measured one.", "Coordinates of k are in the reciprocal axes of the conventional cell.", "The remaining notes are on the crystal's structure and ground state.", "r²SCAN can choose the wrong magnetic order, or give one to a crystal that really has none."], "caution": "Some of these results are doubtful; see the notes after them.", "values": {"band_gap_eV": 1.38, "gap_type": "between opposite spins", "valence_top_at": "zone-boundary point k = (1, 0, −0.5)", "conduction_bottom_at": "zone-boundary point k = (1, 0, 0)", "least_direct_gap_eV": 1.47, "least_direct_gap_at": "zone-boundary point k = (1, 0, 0)"}, "structure": {"cell": {"a": 17.731, "b": 3.512, "c": 8.651, "beta": 105.04}, "sites": [["Rb", "2a", 0, 0, 0], ["V", "2a", 0.1527, 0, 0.4888], ["V", "2a", 0.214, 0, 0.856], ["V", "2a", 0.508, 0, 0.498], ["V", "2a", 0.7913, 0, 0.1542], ["V", "2a", 0.8438, 0, 0.5225], ["S", "2a", 0.0764, 0, 0.6681], ["S", "2a", 0.2606, 0, 0.3424], ["S", "2a", 0.3387, 0, 0.0165], ["S", "2a", 0.4163, 0, 0.6743], ["S", "2a", 0.5883, 0, 0.3219], ["S", "2a", 0.666, 0, 0.9922], ["S", "2a", 0.7388, 0, 0.6644], ["S", "2a", 0.9263, 0, 0.3445]], "relaxed_in": "r²SCAN", "starting_structure": "a calculated one from the Materials Project"}, "ground_state": {"method": "r²SCAN", "program": "dft", "energy_above_hull_meV_per_atom": 0, "band_gap_eV": 0.22, "magnetic_order": "ferrimagnetic", "kind_of_order_is_decided_in_this_method": false}, "notes_on_the_results": {"notes": ["The valence top is in the minority spin, and the conduction bottom in the other.", "HSE06's state is the lower of two that were found with the d or f orbitals filled differently, by 11 meV per atom.", "The remaining notes are on the crystal's structure and ground state.", "The crystal's relaxation began in space group C2/m with 14 atoms in the primitive cell, and didn't keep that symmetry.", "The magnetic order is undecided, since the order that was lowest in rougher runs has no final run on this structure.", "The pattern of the opposed spins is in doubt, since the order that was lowest in rougher runs seems to lack a change of structure by which the ground state gained.", "Against the structure on which the magnetic orders were first compared, the lowest one's relaxation shifts atoms by up to 0.13 Å.", "Calculated moments can open a gap as narrow as this crystal's in one that is really a metal, as r²SCAN's do in TaSe₂, though a real gap may also be wider."]}, "run_times": {"this_property": ["HSE06 single point with band energies (14 atoms, 36 k-points, bands at 9 k-points, spin-polarised): 1.9 min on 16 vCPUs (AMD EPYC).", "PBEsol+U single point, 9 runs (14 atoms, 15 k-points, spin-polarised): 28 s to 1.9 min each on 4 vCPUs (AMD EPYC), summing to 11 min.", "PBEsol+U search for the lowest filling of the orbitals (14 atoms, 15 k-points, spin-polarised, light settings): 2.8 min on 4 vCPUs (AMD EPYC).", "PBEsol+U single point (14 atoms, 15 k-points, spin-polarised): 15 s on 4 vCPUs (AMD EPYC).", "HSE06 single point with band energies (14 atoms, 36 k-points, bands at 9 k-points, spin-polarised): 12 min on 16 vCPUs (AMD EPYC).", "Together these used 4.5 vCPU-hours."]}}